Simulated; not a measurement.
{"formula": "K6HgSe4", "space_group": "P6_3mc", "property": "surface energy and band edges", "of": {"face": "(1 0 -1 0)", "termination": "K, with 2 K at 0.90 Å beneath it as cut"}, "method": {"name": "r²SCAN+rVV10 on a slab, with HSE06 for the band edges that are marked so", "program": "dft", "known_error": "In our tests on ten faces, ionisation energies were on average 0.4 eV off in HSE06 and 0.8 in r²SCAN, and up to 1.1 and 1.7 too low (MgO), and seven faces' affinities 0.3 and 0.4 eV off on average, and up to 0.9 and 1.2; the surface energy is untested."}, "notes": ["The cut breaks 12.4 K–Se (3.18 to 3.85 Å) bonds per nm², for the two new faces together.", "The slab is bare and stoichiometric. A learned potential (PET-OMat) chose its cut and starting positions, from which r²SCAN+rVV10 relaxed it, with its middle held. A reconstruction may have been missed.", "The values leave out spin–orbit coupling.", "The remaining notes are on the crystal's structure and ground state.", "The gap in r²SCAN+rVV10 is typically 20 to 30% too narrow, by our tests."], "structure": {"cell": {"a": 10.352, "c": 7.795}, "sites": [["K", "6c", 0.1495, 0.8505, 0], ["K", "6c", 0.4754, 0.5246, 0.3227], ["Hg", "2b", "1/3", "2/3", 0.6974], ["Se", "2b", "1/3", "2/3", 0.0481], ["Se", "6c", 0.1893, 0.8107, 0.5937]], "relaxed_in": "r²SCAN+rVV10", "starting_structure": "a calculated one from the Materials Project", "slab": {"atoms": 66, "thickness_A": 26.9, "surface_cell": {"a": 7.8, "b": 10.35, "gamma": 90.0}}}, "values": {"surface_energy_J_per_m2": 0.31, "ionisation_energy_eV": 3.15, "electron_affinity_eV": 1.45, "ionisation_energy_hse06_eV": 3.43, "electron_affinity_hse06_eV": 1.18, "gap_at_face_eV": 1.7, "tensile_surface_stress_averaged_over_directions_N_per_m": -0.1, "outer_atoms_move_out_from_slab_middle_A": {"K": -0.28}}, "ground_state": {"method": "r²SCAN+rVV10", "program": "dft", "energy_above_hull_meV_per_atom": 0, "magnetic_order": "none"}, "run_times": {"this_property": ["The learned potential PET-OMat, first guess at the structure, which DFT may not use (22 atoms): 7 s on 4 vCPUs (Intel Xeon).", "The learned potential PET-OMat, screening and relaxations of candidate slabs, 4 runs (at most 128 atoms): from 72 s (1 face) to 5.4 min (12 faces) on 16 vCPUs, summing to 9.9 min.", "r²SCAN+rVV10 relaxation in a fixed cell, 6 runs (cell with vacuum): from 19 s (44 atoms, 3 k-points, 4 steps) to 6.9 min (88 atoms, 2 k-points, 7 steps) on 16 vCPUs, summing to 18 min.", "r²SCAN+rVV10 single point, 19 runs: from 17 s (44 atoms, 6 k-points, cell with vacuum) to 13 min (44 atoms, 180 k-points) on 16 vCPUs, summing to 54 min.", "r²SCAN+rVV10 single point, 3 runs (22 atoms): from 33 s (18 k-points) to 52 s (30 k-points) on 4 vCPUs (Intel Xeon), summing to 2.2 min.", "r²SCAN+rVV10 single point with band energies, 3 runs (6 k-points, cell with vacuum): from 2.1 min (66 atoms, bands at 14 k-points) to 13 min (132 atoms, bands at 10 k-points) on 16 vCPUs (Intel Xeon), summing to 19 min.", "r²SCAN+rVV10 single point with band energies, 2 runs (22 atoms, bands at 1 k-point): 25 s (12 k-points) and 38 s (3×3×3 k-mesh) on 4 vCPUs (Intel Xeon).", "HSE06 single point (22 atoms, 3×3×3 k-mesh): 51 s on 32 vCPUs (Intel Xeon).", "HSE06 single point, 3 runs (cell with vacuum): from 1.9 min (44 atoms, 2 k-points) to 13 min (88 atoms, 2 k-points) on 16 vCPUs (Intel Xeon), summing to 19 min.", "Together these used 33 vCPU-hours.", "These runs were for 5 cuts of its faces together."]}}